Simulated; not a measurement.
{"formula": "Na3Li3MgCl8", "space_group": "R-3m", "property": "band gap", "method": {"name": "HSE06, without phonons or spin–orbit coupling, but for the values that name the coupling", "program": "dft"}, "values": {"band_gap_eV": 6.95, "gap_type": "direct", "valence_top_at": "Γ", "conduction_bottom_at": "Γ", "least_direct_gap_eV": 6.95, "band_gap_with_spin_orbit_eV": 6.91}, "structure": {"cell": {"a": 7.467, "c": 19.074}, "sites": [["Na", "9d", 0.5, 0, 0.5], ["Li", "9e", 0.5, 0, 0], ["Mg", "3a", 0, 0, 0], ["Cl", "6c", 0, 0, 0.2571], ["Cl", "18h", 0.1612, 0.8388, 0.0736]], "relaxed_in": "r²SCAN", "starting_structure": "a calculated one from the Alexandria database"}, "ground_state": {"method": "r²SCAN", "program": "dft", "energy_above_hull_meV_per_atom": 8, "band_gap_eV": 6.39, "magnetic_order": "none"}, "notes_on_the_results": {"notes": ["The gap with spin–orbit coupling is HSE06's, less the 0.04 eV that the coupling takes from the gap in r²SCAN on this structure."], "on_the_method": {"known_error": "In our tests on 19 halides to which it gave over 6 eV, HSE06 was 2 eV narrower than the measured gap on average."}}, "run_times": {"this_property": ["HSE06 single point with band energies (15 atoms, 16 k-points, bands at 2 k-points): 9 s on 16 vCPUs (AMD EPYC).", "r²SCAN+SOC single point with band energies (15 atoms, 3×3×3 k-mesh, with a search for the band edges over many further k-points): 10 s on 16 vCPUs (AMD EPYC).", "Together these used 5.1 vCPU-minutes.", "Of these, the runs added for a study of the band edges with spin–orbit coupling (methods run: r²SCAN+SOC) used 2.7 vCPU-minutes.", "A calculation may also rest on runs that weren't added for it."]}}